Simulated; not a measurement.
{"formula": "Hf2ON2", "space_group": "P1", "property": "elastic stiffness", "method": {"name": "r²SCAN, from the stresses under strains of about 1% with the atoms relaxed, at 0 K", "program": "dft", "known_error": "In our tests of r²SCAN on semiconductors and insulators without moments, the bulk modulus was typically 6% from the measured one (167 crystals), and the shear modulus 4%, mostly too high (57)."}, "notes": ["The constants are the independent ones, in Voigt's notation, with x along a and y in the plane of a and b.", "The first three moduli are a polycrystal's, as Hill's means of Reuss's and Voigt's bounds, and they give the sound speeds and the Debye temperature. The hydrostatic bulk modulus is a single crystal's, in the limit of zero pressure. The minimum conductivity is Cahill's estimate of what vibrations alone would carry in the same solid fully disordered, at high temperature, and isn't the crystal's.", "An elastically stable crystal can still have unstable vibrations.", "The values leave out spin–orbit coupling.", "The remaining notes are on the crystal's structure and ground state.", "The gap in r²SCAN is typically 20 to 30% too narrow, by our tests."], "structure": {"cell": {"a": 8.673, "b": 8.708, "c": 8.71, "alpha": 109.6, "beta": 109.46, "gamma": 109.2}, "sites": [["Hf", "1a", 0, 0, 0], ["Hf", "1a", 0.0068, 0.5043, 0.5027], ["Hf", "1a", 0.0368, 0.2858, 0.8139], ["Hf", "1a", 0.2152, 0.2423, 0.5359], ["Hf", "1a", 0.2419, 0.0329, 0.784], ["Hf", "1a", 0.2598, 0.5446, 0.2826], ["Hf", "1a", 0.2914, 0.8208, 0.0361], ["Hf", "1a", 0.4685, 0.7854, 0.7488], ["Hf", "1a", 0.4956, 0.5599, 0.0694], ["Hf", "1a", 0.5054, 0.0646, 0.5667], ["Hf", "1a", 0.5303, 0.2754, 0.3072], ["Hf", "1a", 0.7154, 0.7513, 0.544], ["Hf", "1a", 0.7503, 0.5306, 0.7938], ["Hf", "1a", 0.7612, 0.0525, 0.2943], ["Hf", "1a", 0.792, 0.3327, 0.0437], ["Hf", "1a", 0.9706, 0.7905, 0.2568], ["O", "1a", 0.017, 0.2624, 0.0614], ["O", "1a", 0.0248, 0.759, 0.0216], ["O", "1a", 0.2694, 0.4986, 0.5251], ["O", "1a", 0.4833, 0.3176, 0.5495], ["O", "1a", 0.5286, 0.7973, 0.0167], ["O", "1a", 0.5308, 0.0656, 0.8378], ["O", "1a", 0.7667, 0.8102, 0.3333], ["O", "1a", 0.8009, 0.5447, 0.5623], ["N", "1a", 0.0288, 0.5795, 0.2989], ["N", "1a", 0.211, 0.7597, 0.7527], ["N", "1a", 0.225, 0.992, 0.5149], ["N", "1a", 0.2389, 0.5711, 0.0483], ["N", "1a", 0.2805, 0.0772, 0.0582], ["N", "1a", 0.3028, 0.3075, 0.8218], ["N", "1a", 0.4852, 0.4928, 0.277], ["N", "1a", 0.4897, 0.8061, 0.5176], ["N", "1a", 0.5157, 0.0233, 0.3219], ["N", "1a", 0.7118, 0.5303, 0.0165], ["N", "1a", 0.7169, 0.7677, 0.7979], ["N", "1a", 0.7355, 0.2599, 0.2355], ["N", "1a", 0.7836, 0.2949, 0.7759], ["N", "1a", 0.9761, 0.0003, 0.7353], ["N", "1a", 0.9841, 0.2773, 0.5577], ["N", "1a", 0.99, 0.0439, 0.2493]], "relaxed_in": "r²SCAN", "starting_structure": "a calculated one from the Materials Project"}, "values": {"bulk_modulus_GPa": 226, "shear_modulus_GPa": 109, "young_modulus_GPa": 281, "poisson_ratio": 0.29, "elastically_stable": true, "elastic_constants_GPa": {"C11": 373, "C12": 148, "C13": 152, "C22": 372, "C23": 156, "C33": 375, "C44": 110, "C55": 106, "C66": 106, "C14": -0.8, "C15": 0.3, "C16": 0.2, "C24": 1.6, "C25": 3.6, "C26": -7.0, "C34": 3.3, "C35": 1.6, "C36": 9.4, "C45": 6.5, "C46": -0.4, "C56": -0.7}, "density_g_per_cm3": 10.5, "hydrostatic_bulk_modulus_GPa": 226, "bulk_modulus_bounds_GPa": [226, 226], "shear_modulus_bounds_GPa": [108, 109], "universal_anisotropy_index": 0.03, "bulk_over_shear_modulus": 2.08, "young_moduli_along_x_y_z_GPa": [289, 283, 283], "linear_compressibilities_along_x_y_z_per_TPa": [1.5, 1.48, 1.44], "longitudinal_sound_speed_km_per_s": 5.94, "transverse_sound_speed_km_per_s": 3.22, "mean_sound_speed_km_per_s": 3.59, "debye_temperature_K": 458, "minimum_lattice_thermal_conductivity_W_per_m_K": 1.3}, "ground_state": {"method": "r²SCAN", "program": "dft", "energy_above_hull_meV_per_atom": 2, "magnetic_order": "none"}, "run_times": {"this_property": ["r²SCAN relaxation in a fixed cell for the elastic constants, 13 runs (40 atoms, 48 k-points): from 2.4 min (4 steps) to 5.3 min (5 steps) on 16 vCPUs (Intel Xeon), summing to 43 min."]}}